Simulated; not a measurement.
{"formula": "Sr2Bi2O2Se3", "space_group": "C2/m", "property": "pair of antisites", "of": {"defect": "Bi and Sr on each other's sites", "charge": 0}, "method": {"name": "r²SCAN supercell, relaxed in a fixed cell", "program": "dft", "known_error": "It wasn't checked against measurement; in our tests larger cells changed it by up to 0.52 eV, and may change it by more where the two atoms aren't neighbours or leave their sites."}, "notes": ["Two nearby atoms of unlike elements, from among Bi and Sr, were exchanged in a supercell of 72 atoms that repeats every 12.6 Å, and all atoms were relaxed in the fixed cell.", "Only the neutral defect was calculated, though in a crystal with a gap a charged one may cost less.", "The values leave out spin–orbit coupling.", "The remaining notes are on the crystal's structure and ground state.", "Without spin–orbit coupling, the gap in r²SCAN of a compound of Pb, Bi or Po can be far wider than the real one, as it is in PbTe and Bi₂Te₃.", "With spin–orbit coupling a gap in r²SCAN is usually too narrow, so it needn't be nearer the real one than the gap without."], "values": {"energy_to_exchange_two_nearby_atoms_eV": 0.45}, "structure": {"cell": {"a": 13.566, "b": 4.101, "c": 9.581, "beta": 123.17}, "sites": [["Sr", "4i", 0.1069, 0, 0.3977], ["Bi", "4i", 0.3086, 0, 0.8624], ["O", "4i", 0.3126, 0, 0.6479], ["Se", "2a", 0, 0, 0], ["Se", "4i", 0.3714, 0, 0.2858]], "relaxed_in": "r²SCAN", "starting_structure": "a measured one from the Crystallography Open Database"}, "ground_state": {"method": "r²SCAN", "program": "dft", "energy_above_hull_meV_per_atom": 0, "magnetic_order": "none"}, "notes_on_the_results": {"notes": ["The cheapest pair is Bi–Sr (3.85 Å), whose exchange takes 0.45 eV.", "The mean distance to the atoms that were nearest to each site goes from 2.08 to 2.42 Å with Sr on Bi's site (1 O) and from 2.48 to 2.19 Å with Bi on Sr's site (3 O). The only distance that shortens by 0.4 Å or more, to under 3.6 Å, is Se–Sr, from 3.66 to 3.25 Å.", "The crystal's gap in r²SCAN is 1.48 eV, and the swap leaves no level deep in it, and no free electrons or holes.", "A learned potential (PET-OMat) gave DFT its first guesses, and found no other low minimum by pushing the atoms around this pair, leaving aside any in which it goes back. Also relaxed: Bi–Sr (3.74 Å), 0.03 eV higher.", "The remaining notes are on the crystal's structure and ground state.", "The crystal's relaxation began in space group P2_1/c with 18 atoms in the primitive cell, and ended within 0.03 Å of the higher symmetry of space group C2/m."]}, "run_times": {"this_property": ["The learned potential PET-OMat, relaxations of a supercell with an antisite pair (72 atoms, 2 defect positions): 42 s on 16 vCPUs (AMD EPYC).", "r²SCAN relaxation in a fixed cell, 3 runs (72 atoms, 4 k-points): from 39 s to 42 s (both of those: 6 steps) on 16 vCPUs (AMD EPYC), summing to 2.0 min.", "r²SCAN single point, 6 runs (72 atoms): from 35 s to 63 s (both of those: 12 k-points) on 16 vCPUs (AMD EPYC), summing to 4.7 min.", "r²SCAN single point, 2 runs (9 atoms): 12 s (32 k-points) and 20 s (96 k-points) on 4 vCPUs (AMD EPYC).", "Together these used 2.0 vCPU-hours.", "Its runs, timed or not, include those on the perfect crystal."]}}